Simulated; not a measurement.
{"formula": "Sr2FeTaO6", "space_group": "Fm-3m", "property": "band gap", "method": {"name": "HSE06, without phonons or spin–orbit coupling, but for the values that name the coupling", "program": "dft", "known_error": "In our tests on 44 magnetic insulators of 3d metals, HSE06 missed the measured gap, mostly an edge of absorption, by 0.7 eV on average, and was usually too wide."}, "notes": ["Whether the gap is direct is judged in the zone of the magnetic cell, which is twice as large as the crystal's primitive cell and folds its bands.", "Excitations within a partly filled d shell can absorb light far below this gap.", "That is with the moments along c, and is only an estimate, since a magnet's band edges may be other states in the two methods.", "The remaining notes are on the crystal's structure and ground state.", "r²SCAN+U can choose the wrong magnetic order, or give one to a crystal that really has none."], "caution": "The crystal's structure or ground state is in some doubt; see the notes after the results.", "structure": {"cell": {"a": 7.959}, "sites": [["Sr", "8c", 0.25, 0.25, 0.25], ["Fe", "4a", 0, 0, 0], ["Ta", "4b", 0.5, 0.5, 0.5], ["O", "24e", 0.252, 0, 0]], "relaxed_in": "r²SCAN+U (U = 2.5 eV on Fe)", "starting_structure": "a calculated one from the Materials Project"}, "values": {"band_gap_eV": 3.66, "gap_type": "indirect", "least_direct_gap_eV": 3.7, "band_gap_with_spin_orbit_eV": 3.59, "sizes_of_the_largest_moments_within_atomic_spheres_μB": {"Fe": 4.06}}, "measured": ["Measured on Sr2FeTaO6 (alloy, Pnma): band gap 2.08 eV (nanostructure, diffuse reflectance)."], "ground_state": {"method": "r²SCAN+U", "program": "dft", "energy_above_hull_meV_per_atom": 7, "band_gap_eV": 2.7, "band_gap_with_spin_orbit_eV": 2.64, "magnetic_order": "antiferromagnetic"}, "notes_on_the_results": {"notes": ["The gap with spin–orbit coupling is HSE06's, less the 0.07 eV that the coupling takes from the gap in r²SCAN+U on this structure.", "The remaining notes are on the crystal's structure and ground state.", "The crystal lies 7 meV per atom above another structure of this formula, one from the Materials Project in space group P2_1/c."]}, "run_times": {"this_property": ["HSE06 single point (20 atoms, 32 k-points, spin-polarised): 28 s on 16 vCPUs (AMD EPYC)."]}}